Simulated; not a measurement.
{"formula": "RbCaScBr6", "space_group": "P-31c", "property": "spin–orbit splittings at the band edges", "method": {"name": "r²SCAN with spin–orbit coupling", "program": "dft", "known_error": "In our tests on 11 semiconductors with no atom heavier than tellurium, r²SCAN's split-off energies were typically 5% under the measured ones (in Carrier and Wei, arXiv:cond-mat/0403409), while its gaps are usually too narrow, and its spin splittings have had only one test against measurement (Sakano et al., arXiv:1205.3005)."}, "notes": ["The bands, and so the gap, were made self-consistent with spin–orbit coupling, with no atom moved.", "The crystal has an inversion, which with time reversal keeps every level twofold, so no band's spins are split.", "The remaining notes are on the crystal's structure and ground state.", "The gap of a halide in r²SCAN+rVV10 is typically 25 to 35% too narrow, by our tests."], "structure": {"cell": {"a": 7.219, "c": 14.288}, "sites": [["Rb", "2b", 0, 0, 0], ["Ca", "2c", "1/3", "2/3", 0.25], ["Sc", "2d", "2/3", "1/3", 0.25], ["Br", "12i", 0.0228, 0.3848, 0.6401]], "relaxed_in": "r²SCAN+rVV10", "starting_structure": "a calculated one from the Alexandria database"}, "values": {"r²SCAN_gap_without_the_coupling_eV": 3.9, "r²SCAN_gap_with_the_coupling_eV": 3.82, "valence_top_at": "Γ", "conduction_bottom_at": "Γ", "valence_spin_splitting_meV": 0, "valence_spin_splitting_coefficient_α_eV_Å": 0, "conduction_spin_splitting_meV": 0, "conduction_spin_splitting_coefficient_α_eV_Å": 0}, "ground_state": {"method": "r²SCAN+rVV10", "program": "dft", "energy_above_hull_meV_per_atom": 23, "magnetic_order": "none"}, "notes_on_the_results": {"notes": ["Without the coupling, neither edge is a threefold level that lies clear of the other bands, so no split-off energy is given."]}, "run_times": {"this_property": ["r²SCAN single point, 2 runs (18 atoms): 6 s (32 k-points) and 8 s (75 k-points) on 4 vCPUs (AMD EPYC).", "r²SCAN single point with band energies, 2 runs (18 atoms, 32 k-points): 8 s (bands at 29 k-points) and 11 s (bands at 22 k-points) on 16 vCPUs (Intel Xeon).", "r²SCAN+SOC single point with band energies (18 atoms, 32 k-points, with a search for the band edges over many further k-points): 18 s on 16 vCPUs (Intel Xeon).", "Together these used 11 vCPU-minutes."]}}